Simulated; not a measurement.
{"series": "A molecule breaks one of a surface atom's bonds (the etchant: COF₂; the proton's relay: none; the atom's end groups: F₃; the atom's bonds to the solid: 1; the earlier steps: 2 × HF; the kind of bond: one to the solid)", "what_changes": "the surface and its site", "about": "These values are gathered from the members' own records, and the series may have further members that aren't given here. A pair of members is compared in the methods that have both. The methods disagree on it if two put it in opposite orders, each by more than any stated margin, and it's otherwise too close to tell if one is within that margin. Signs are counted likewise. A percentage is null where the mean size is within the margin. Agreement between methods doesn't show that they're right.", "quantities": [{"quantity": "the barrier from the lowest earlier minimum on the surface to the saddle, in eV", "methods_and_checks": [{"for": ["amorphous SiO₂ with 4.1 F per nm²; site 1; (*O)SiF₃; bond to *O (a back bond)", "amorphous SiO₂ with 4.1 OH per nm²; site 1; (*O)SiF₃; bond to *O (a back bond)", "α-cristobalite SiO₂(101) with 4.9 F per nm²; site 1; (*O)SiF₃; bond to *O (a back bond)", "α-cristobalite SiO₂(101) with 4.9 single silanols per nm²; site 1; (*O)SiF₃; bond to *O (a back bond)", "β-Si₃N₄(0001) with 6.0 F and 6.0 NH per nm²; site 1; (*N)SiF₃; bond to *N (a back bond)", "β-Si₃N₄(0001) with 6.0 NH₂ and 6.0 NH per nm²; site 1; (*N)SiF₃; bond to *N (a back bond)"], "about": "Plane-wave PAW DFT on slabs in VASP 6.6.1, with no zero-point terms. A learned potential proposed the structures, r²SCAN+rVV10 converged them, and any other method is a single point on those. Where 17 saddles from the same search were set against experiments, mostly for small molecules on silicon and metals, r²SCAN+rVV10's energy from the gas was off by 0.38 eV on average (70% of their mean size), and too low in 16. Against seven measured activation energies of eliminations from silanes, halodisilanes and germanes in the gas, r²SCAN+rVV10 with zero-point terms was off by 0.18 eV on average (8%), and missed our mark on the changes between like reactions (0.28 eV off, or about 100% of their mean size). On those molecules ωB97M-V (7%) and CCSD(T) (5%) met our marks. The highest step of one atom's removal didn't predict the measured activation energies of eight whole etches of Si and SiO₂, and missed our mark. Three of those, all by halogens or their atoms, had a stage for which no path to a stable product was found, and the other five were off by 0.8 eV on average (about 80%). These checks, and any counts of repeated searches, are from calculations in our DFT code, another code. The quickest 26 of 28 steps that were searched afresh in both codes had the same sort of outcome, though in one a search found only a part of the path. Their r²SCAN+rVV10 barriers and other energies differed by a mean 0.018 eV (under 2%), and by at most 0.05 eV but for two reaction energies (0.13 and 0.28 eV), whose searches probably found different products. The other 2 weren't compared. RPBE has no dispersion term, so can put a state that dispersion binds, as it does a large adsorbed molecule, far too high. The methods' agreement is therefore also counted without it. A value “on a cluster” is a hybrid's on the slab, corrected to the named method on a cluster that is cut from it, and so isn't independent of that hybrid's."}, {"for": ["amorphous Si₃N₄ with 4.3 F and 4.3 NH per nm²; site 1; (*N)SiF₃; bond to *N (a back bond)"], "about": "Plane-wave PAW DFT on slabs in VASP 6.6.1, with no zero-point terms. A learned potential proposed the structures, r²SCAN+rVV10 converged them, and any other method is a single point on those. Where 17 saddles from the same search were set against experiments, mostly for small molecules on silicon and metals, r²SCAN+rVV10's energy from the gas was off by 0.38 eV on average (70% of their mean size), and too low in 16. Against seven measured activation energies of eliminations from silanes, halodisilanes and germanes in the gas, r²SCAN+rVV10 with zero-point terms was off by 0.18 eV on average (8%), and missed our mark on the changes between like reactions (0.28 eV off, or about 100% of their mean size). On those molecules ωB97M-V (7%) and CCSD(T) (5%) met our marks. The highest step of one atom's removal didn't predict the measured activation energies of eight whole etches of Si and SiO₂, and missed our mark. Three of those, all by halogens or their atoms, had a stage for which no path to a stable product was found, and the other five were off by 0.8 eV on average (about 80%). These checks, and any counts of repeated searches, are from calculations in our DFT code, another code. The quickest 26 of 28 steps that were searched afresh in both codes had the same sort of outcome, though in one a search found only a part of the path. Their r²SCAN+rVV10 barriers and other energies differed by a mean 0.018 eV (under 2%), and by at most 0.05 eV but for two reaction energies (0.13 and 0.28 eV), whose searches probably found different products. The other 2 weren't compared. RPBE has no dispersion term, so can put a state that dispersion binds, as it does a large adsorbed molecule, far too high. The methods' agreement is therefore also counted without it."}], "members": [{"member": "amorphous SiO₂ with 4.1 F per nm²; site 1; (*O)SiF₃; bond to *O (a back bond)", "note": "Its own record lists a doubt.", "r²SCAN+rVV10": 2.15, "CCSD(T) on a cluster": 2.68, "HSE06-D3(BJ)": 2.6, "rev-vdW-DF2": 2.23, "RPBE": 3.32, "ωB97M-V on a cluster": 2.54}, {"member": "amorphous SiO₂ with 4.1 OH per nm²; site 1; (*O)SiF₃; bond to *O (a back bond)", "note": "Its own record lists a doubt.", "r²SCAN+rVV10": 1.72, "CCSD(T) on a cluster": 1.99, "HSE06-D3(BJ)": 1.92, "rev-vdW-DF2": 1.63, "RPBE": 1.97, "ωB97M-V on a cluster": 1.86}, {"member": "amorphous Si₃N₄ with 4.3 F and 4.3 NH per nm²; site 1; (*N)SiF₃; bond to *N (a back bond)", "note": "Its own record lists a doubt.", "r²SCAN+rVV10": 2.02, "HSE06-D3(BJ)": 2.32, "rev-vdW-DF2": 1.99, "RPBE": 2.54}, {"member": "α-cristobalite SiO₂(101) with 4.9 F per nm²; site 1; (*O)SiF₃; bond to *O (a back bond)", "r²SCAN+rVV10": 1.98, "CCSD(T) on a cluster": 2.33, "HSE06-D3(BJ)": 2.21, "rev-vdW-DF2": 2.08, "RPBE": 2.8, "ωB97M-V on a cluster": 2.19}, {"member": "α-cristobalite SiO₂(101) with 4.9 single silanols per nm²; site 1; (*O)SiF₃; bond to *O (a back bond)", "r²SCAN+rVV10": 2.17, "HSE06-D3(BJ)": 2.63, "rev-vdW-DF2": 2.29, "RPBE": 3.62, "ωB97M-V on a cluster": 2.46}, {"member": "β-Si₃N₄(0001) with 6.0 F and 6.0 NH per nm²; site 1; (*N)SiF₃; bond to *N (a back bond)", "note": "Its own record lists a doubt.", "r²SCAN+rVV10": 2.54, "CCSD(T) on a cluster": 2.91, "HSE06-D3(BJ)": 2.87, "rev-vdW-DF2": 2.38, "RPBE": 2.79, "ωB97M-V on a cluster": 2.82}, {"member": "β-Si₃N₄(0001) with 6.0 NH₂ and 6.0 NH per nm²; site 1; (*N)SiF₃; bond to *N (a back bond)", "note": "Its own record lists a doubt. Its path starts after some of the surface's atoms have changed their bonds, whose barrier wasn't calculated. It counts from a form of the surface 0.11 eV below the prepared one. DFT also followed a path whose top lies 0.59 eV lower. It was passed over for a side reaction or for its product, so there may be an easier way.", "r²SCAN+rVV10": 2.35, "HSE06-D3(BJ)": 2.66, "rev-vdW-DF2": 2.27, "RPBE": 2.66, "ωB97M-V on a cluster": 2.64}], "agreement": {"margin": 0.03, "all methods but CCSD(T) on a cluster and RPBE and ωB97M-V on a cluster": {"on_each_member's_sign": {"agree": 7, "disagree": 0}, "on_each_pair's_order": {"agree": 18, "disagree": 1, "too_close_to_tell": 2}}, "all methods": {"on_each_member's_sign": {"agree": 7, "disagree": 0}, "on_each_pair's_order": {"agree": 13, "disagree": 7, "too_close_to_tell": 1}}, "HSE06-D3(BJ) against r²SCAN+rVV10": {"on_each_member's_sign": {"agree": 7, "disagree": 0}, "on_each_pair's_order": {"agree": 19, "disagree": 0, "too_close_to_tell": 2}, "mean_difference": 0.326, "mean_absolute_difference_as_percent_of_the_mean_size": 15.3, "mean_absolute_difference_in_changes_between_members_as_percent_of_their_mean_size": 37.3}, "rev-vdW-DF2 against r²SCAN+rVV10": {"on_each_member's_sign": {"agree": 7, "disagree": 0}, "on_each_pair's_order": {"agree": 18, "disagree": 1, "too_close_to_tell": 2}, "mean_difference": -0.00857, "mean_absolute_difference_as_percent_of_the_mean_size": 4.4, "mean_absolute_difference_in_changes_between_members_as_percent_of_their_mean_size": 41.2}, "RPBE against r²SCAN+rVV10": {"on_each_member's_sign": {"agree": 7, "disagree": 0}, "on_each_pair's_order": {"agree": 13, "disagree": 6, "too_close_to_tell": 2}, "mean_difference": 0.681, "mean_absolute_difference_as_percent_of_the_mean_size": 31.9, "mean_absolute_difference_in_changes_between_members_as_percent_of_their_mean_size": 177.6}, "ωB97M-V on a cluster against r²SCAN+rVV10": {"on_each_member's_sign": {"agree": 6, "disagree": 0}, "on_each_pair's_order": {"agree": 14, "disagree": 0, "too_close_to_tell": 1}, "mean_difference": 0.267, "mean_absolute_difference_as_percent_of_the_mean_size": 12.4, "mean_absolute_difference_in_changes_between_members_as_percent_of_their_mean_size": 28.7}, "CCSD(T) on a cluster against r²SCAN+rVV10": {"on_each_member's_sign": {"agree": 4, "disagree": 0}, "on_each_pair's_order": {"agree": 6, "disagree": 0}, "mean_difference": 0.38, "mean_absolute_difference_as_percent_of_the_mean_size": 18.1, "mean_absolute_difference_in_changes_between_members_as_percent_of_their_mean_size": 30.4}}}, {"quantity": "the largest rise on the whole way from the reactants to the products, any desorption included, in eV", "methods_and_checks": [{"for": ["amorphous SiO₂ with 4.1 F per nm²; site 1; (*O)SiF₃; bond to *O (a back bond)", "amorphous SiO₂ with 4.1 OH per nm²; site 1; (*O)SiF₃; bond to *O (a back bond)", "α-cristobalite SiO₂(101) with 4.9 F per nm²; site 1; (*O)SiF₃; bond to *O (a back bond)", "α-cristobalite SiO₂(101) with 4.9 single silanols per nm²; site 1; (*O)SiF₃; bond to *O (a back bond)", "β-Si₃N₄(0001) with 6.0 F and 6.0 NH per nm²; site 1; (*N)SiF₃; bond to *N (a back bond)", "β-Si₃N₄(0001) with 6.0 NH₂ and 6.0 NH per nm²; site 1; (*N)SiF₃; bond to *N (a back bond)"], "about": "Plane-wave PAW DFT on slabs in VASP 6.6.1, with no zero-point terms. A learned potential proposed the structures, r²SCAN+rVV10 converged them, and any other method is a single point on those. Where 17 saddles from the same search were set against experiments, mostly for small molecules on silicon and metals, r²SCAN+rVV10's energy from the gas was off by 0.38 eV on average (70% of their mean size), and too low in 16. Against seven measured activation energies of eliminations from silanes, halodisilanes and germanes in the gas, r²SCAN+rVV10 with zero-point terms was off by 0.18 eV on average (8%), and missed our mark on the changes between like reactions (0.28 eV off, or about 100% of their mean size). On those molecules ωB97M-V (7%) and CCSD(T) (5%) met our marks. The highest step of one atom's removal didn't predict the measured activation energies of eight whole etches of Si and SiO₂, and missed our mark. Three of those, all by halogens or their atoms, had a stage for which no path to a stable product was found, and the other five were off by 0.8 eV on average (about 80%). These checks, and any counts of repeated searches, are from calculations in our DFT code, another code. The quickest 26 of 28 steps that were searched afresh in both codes had the same sort of outcome, though in one a search found only a part of the path. Their r²SCAN+rVV10 barriers and other energies differed by a mean 0.018 eV (under 2%), and by at most 0.05 eV but for two reaction energies (0.13 and 0.28 eV), whose searches probably found different products. The other 2 weren't compared. RPBE has no dispersion term, so can put a state that dispersion binds, as it does a large adsorbed molecule, far too high. The methods' agreement is therefore also counted without it. A value “on a cluster” is a hybrid's on the slab, corrected to the named method on a cluster that is cut from it, and so isn't independent of that hybrid's."}, {"for": ["amorphous Si₃N₄ with 4.3 F and 4.3 NH per nm²; site 1; (*N)SiF₃; bond to *N (a back bond)"], "about": "Plane-wave PAW DFT on slabs in VASP 6.6.1, with no zero-point terms. A learned potential proposed the structures, r²SCAN+rVV10 converged them, and any other method is a single point on those. Where 17 saddles from the same search were set against experiments, mostly for small molecules on silicon and metals, r²SCAN+rVV10's energy from the gas was off by 0.38 eV on average (70% of their mean size), and too low in 16. Against seven measured activation energies of eliminations from silanes, halodisilanes and germanes in the gas, r²SCAN+rVV10 with zero-point terms was off by 0.18 eV on average (8%), and missed our mark on the changes between like reactions (0.28 eV off, or about 100% of their mean size). On those molecules ωB97M-V (7%) and CCSD(T) (5%) met our marks. The highest step of one atom's removal didn't predict the measured activation energies of eight whole etches of Si and SiO₂, and missed our mark. Three of those, all by halogens or their atoms, had a stage for which no path to a stable product was found, and the other five were off by 0.8 eV on average (about 80%). These checks, and any counts of repeated searches, are from calculations in our DFT code, another code. The quickest 26 of 28 steps that were searched afresh in both codes had the same sort of outcome, though in one a search found only a part of the path. Their r²SCAN+rVV10 barriers and other energies differed by a mean 0.018 eV (under 2%), and by at most 0.05 eV but for two reaction energies (0.13 and 0.28 eV), whose searches probably found different products. The other 2 weren't compared. RPBE has no dispersion term, so can put a state that dispersion binds, as it does a large adsorbed molecule, far too high. The methods' agreement is therefore also counted without it."}], "members": [{"member": "amorphous SiO₂ with 4.1 F per nm²; site 1; (*O)SiF₃; bond to *O (a back bond)", "note": "Its own record lists a doubt.", "r²SCAN+rVV10": 2.15, "CCSD(T) on a cluster": 2.68, "HSE06-D3(BJ)": 2.6, "rev-vdW-DF2": 2.23, "RPBE": 3.32, "ωB97M-V on a cluster": 2.54}, {"member": "amorphous SiO₂ with 4.1 OH per nm²; site 1; (*O)SiF₃; bond to *O (a back bond)", "note": "Its own record lists a doubt.", "r²SCAN+rVV10": 1.72, "CCSD(T) on a cluster": 1.99, "HSE06-D3(BJ)": 1.92, "rev-vdW-DF2": 1.63, "RPBE": 2.02, "ωB97M-V on a cluster": 1.86}, {"member": "amorphous Si₃N₄ with 4.3 F and 4.3 NH per nm²; site 1; (*N)SiF₃; bond to *N (a back bond)", "note": "Its own record lists a doubt.", "r²SCAN+rVV10": 2.02, "HSE06-D3(BJ)": 2.32, "rev-vdW-DF2": 1.99, "RPBE": 2.54}, {"member": "α-cristobalite SiO₂(101) with 4.9 F per nm²; site 1; (*O)SiF₃; bond to *O (a back bond)", "r²SCAN+rVV10": 1.98, "CCSD(T) on a cluster": 2.33, "HSE06-D3(BJ)": 2.21, "rev-vdW-DF2": 2.08, "RPBE": 2.8, "ωB97M-V on a cluster": 2.19}, {"member": "α-cristobalite SiO₂(101) with 4.9 single silanols per nm²; site 1; (*O)SiF₃; bond to *O (a back bond)", "r²SCAN+rVV10": 2.17, "HSE06-D3(BJ)": 2.63, "rev-vdW-DF2": 2.29, "RPBE": 3.71, "ωB97M-V on a cluster": 2.46}, {"member": "β-Si₃N₄(0001) with 6.0 F and 6.0 NH per nm²; site 1; (*N)SiF₃; bond to *N (a back bond)", "note": "Its own record lists a doubt.", "r²SCAN+rVV10": 2.54, "CCSD(T) on a cluster": 2.91, "HSE06-D3(BJ)": 2.87, "rev-vdW-DF2": 2.38, "RPBE": 2.93, "ωB97M-V on a cluster": 2.82}, {"member": "β-Si₃N₄(0001) with 6.0 NH₂ and 6.0 NH per nm²; site 1; (*N)SiF₃; bond to *N (a back bond)", "note": "Its own record lists a doubt. Its path starts after some of the surface's atoms have changed their bonds, whose barrier wasn't calculated. It counts from a form of the surface 0.11 eV below the prepared one.", "r²SCAN+rVV10": 2.35, "HSE06-D3(BJ)": 2.66, "rev-vdW-DF2": 2.27, "RPBE": 2.74, "ωB97M-V on a cluster": 2.64}], "agreement": {"margin": 0.03, "all methods but CCSD(T) on a cluster and RPBE and ωB97M-V on a cluster": {"on_each_member's_sign": {"agree": 7, "disagree": 0}, "on_each_pair's_order": {"agree": 18, "disagree": 1, "too_close_to_tell": 2}}, "all methods": {"on_each_member's_sign": {"agree": 7, "disagree": 0}, "on_each_pair's_order": {"agree": 14, "disagree": 7}}, "HSE06-D3(BJ) against r²SCAN+rVV10": {"on_each_member's_sign": {"agree": 7, "disagree": 0}, "on_each_pair's_order": {"agree": 19, "disagree": 0, "too_close_to_tell": 2}, "mean_difference": 0.326, "mean_absolute_difference_as_percent_of_the_mean_size": 15.3, "mean_absolute_difference_in_changes_between_members_as_percent_of_their_mean_size": 37.3}, "rev-vdW-DF2 against r²SCAN+rVV10": {"on_each_member's_sign": {"agree": 7, "disagree": 0}, "on_each_pair's_order": {"agree": 18, "disagree": 1, "too_close_to_tell": 2}, "mean_difference": -0.00857, "mean_absolute_difference_as_percent_of_the_mean_size": 4.4, "mean_absolute_difference_in_changes_between_members_as_percent_of_their_mean_size": 41.2}, "RPBE against r²SCAN+rVV10": {"on_each_member's_sign": {"agree": 7, "disagree": 0}, "on_each_pair's_order": {"agree": 14, "disagree": 6, "too_close_to_tell": 1}, "mean_difference": 0.733, "mean_absolute_difference_as_percent_of_the_mean_size": 34.4, "mean_absolute_difference_in_changes_between_members_as_percent_of_their_mean_size": 170.4}, "ωB97M-V on a cluster against r²SCAN+rVV10": {"on_each_member's_sign": {"agree": 6, "disagree": 0}, "on_each_pair's_order": {"agree": 14, "disagree": 0, "too_close_to_tell": 1}, "mean_difference": 0.267, "mean_absolute_difference_as_percent_of_the_mean_size": 12.4, "mean_absolute_difference_in_changes_between_members_as_percent_of_their_mean_size": 28.7}, "CCSD(T) on a cluster against r²SCAN+rVV10": {"on_each_member's_sign": {"agree": 4, "disagree": 0}, "on_each_pair's_order": {"agree": 6, "disagree": 0}, "mean_difference": 0.38, "mean_absolute_difference_as_percent_of_the_mean_size": 18.1, "mean_absolute_difference_in_changes_between_members_as_percent_of_their_mean_size": 30.4}}}, {"quantity": "the saddle's energy from the gas, in eV", "methods_and_checks": [{"for": ["amorphous SiO₂ with 4.1 F per nm²; site 1; (*O)SiF₃; bond to *O (a back bond)", "amorphous SiO₂ with 4.1 OH per nm²; site 1; (*O)SiF₃; bond to *O (a back bond)", "α-cristobalite SiO₂(101) with 4.9 F per nm²; site 1; (*O)SiF₃; bond to *O (a back bond)", "α-cristobalite SiO₂(101) with 4.9 single silanols per nm²; site 1; (*O)SiF₃; bond to *O (a back bond)", "β-Si₃N₄(0001) with 6.0 F and 6.0 NH per nm²; site 1; (*N)SiF₃; bond to *N (a back bond)", "β-Si₃N₄(0001) with 6.0 NH₂ and 6.0 NH per nm²; site 1; (*N)SiF₃; bond to *N (a back bond)"], "about": "Plane-wave PAW DFT on slabs in VASP 6.6.1, with no zero-point terms. A learned potential proposed the structures, r²SCAN+rVV10 converged them, and any other method is a single point on those. Where 17 saddles from the same search were set against experiments, mostly for small molecules on silicon and metals, r²SCAN+rVV10's energy from the gas was off by 0.38 eV on average (70% of their mean size), and too low in 16. Against seven measured activation energies of eliminations from silanes, halodisilanes and germanes in the gas, r²SCAN+rVV10 with zero-point terms was off by 0.18 eV on average (8%), and missed our mark on the changes between like reactions (0.28 eV off, or about 100% of their mean size). On those molecules ωB97M-V (7%) and CCSD(T) (5%) met our marks. The highest step of one atom's removal didn't predict the measured activation energies of eight whole etches of Si and SiO₂, and missed our mark. Three of those, all by halogens or their atoms, had a stage for which no path to a stable product was found, and the other five were off by 0.8 eV on average (about 80%). These checks, and any counts of repeated searches, are from calculations in our DFT code, another code. The quickest 26 of 28 steps that were searched afresh in both codes had the same sort of outcome, though in one a search found only a part of the path. Their r²SCAN+rVV10 barriers and other energies differed by a mean 0.018 eV (under 2%), and by at most 0.05 eV but for two reaction energies (0.13 and 0.28 eV), whose searches probably found different products. The other 2 weren't compared. RPBE has no dispersion term, so can put a state that dispersion binds, as it does a large adsorbed molecule, far too high. The methods' agreement is therefore also counted without it. A value “on a cluster” is a hybrid's on the slab, corrected to the named method on a cluster that is cut from it, and so isn't independent of that hybrid's."}, {"for": ["amorphous Si₃N₄ with 4.3 F and 4.3 NH per nm²; site 1; (*N)SiF₃; bond to *N (a back bond)"], "about": "Plane-wave PAW DFT on slabs in VASP 6.6.1, with no zero-point terms. A learned potential proposed the structures, r²SCAN+rVV10 converged them, and any other method is a single point on those. Where 17 saddles from the same search were set against experiments, mostly for small molecules on silicon and metals, r²SCAN+rVV10's energy from the gas was off by 0.38 eV on average (70% of their mean size), and too low in 16. Against seven measured activation energies of eliminations from silanes, halodisilanes and germanes in the gas, r²SCAN+rVV10 with zero-point terms was off by 0.18 eV on average (8%), and missed our mark on the changes between like reactions (0.28 eV off, or about 100% of their mean size). On those molecules ωB97M-V (7%) and CCSD(T) (5%) met our marks. The highest step of one atom's removal didn't predict the measured activation energies of eight whole etches of Si and SiO₂, and missed our mark. Three of those, all by halogens or their atoms, had a stage for which no path to a stable product was found, and the other five were off by 0.8 eV on average (about 80%). These checks, and any counts of repeated searches, are from calculations in our DFT code, another code. The quickest 26 of 28 steps that were searched afresh in both codes had the same sort of outcome, though in one a search found only a part of the path. Their r²SCAN+rVV10 barriers and other energies differed by a mean 0.018 eV (under 2%), and by at most 0.05 eV but for two reaction energies (0.13 and 0.28 eV), whose searches probably found different products. The other 2 weren't compared. RPBE has no dispersion term, so can put a state that dispersion binds, as it does a large adsorbed molecule, far too high. The methods' agreement is therefore also counted without it."}], "members": [{"member": "amorphous SiO₂ with 4.1 F per nm²; site 1; (*O)SiF₃; bond to *O (a back bond)", "note": "Its own record lists a doubt.", "r²SCAN+rVV10": 1.79, "CCSD(T) on a cluster": 2.36, "HSE06-D3(BJ)": 2.29, "rev-vdW-DF2": 1.93, "RPBE": 3.26, "ωB97M-V on a cluster": 2.22}, {"member": "amorphous SiO₂ with 4.1 OH per nm²; site 1; (*O)SiF₃; bond to *O (a back bond)", "note": "Its own record lists a doubt.", "r²SCAN+rVV10": 1.23, "CCSD(T) on a cluster": 1.59, "HSE06-D3(BJ)": 1.52, "rev-vdW-DF2": 1.23, "RPBE": 2.02, "ωB97M-V on a cluster": 1.46}, {"member": "amorphous Si₃N₄ with 4.3 F and 4.3 NH per nm²; site 1; (*N)SiF₃; bond to *N (a back bond)", "note": "Its own record lists a doubt.", "r²SCAN+rVV10": 1.55, "HSE06-D3(BJ)": 1.91, "rev-vdW-DF2": 1.57, "RPBE": 2.54}, {"member": "α-cristobalite SiO₂(101) with 4.9 F per nm²; site 1; (*O)SiF₃; bond to *O (a back bond)", "r²SCAN+rVV10": 1.55, "CCSD(T) on a cluster": 1.96, "HSE06-D3(BJ)": 1.84, "rev-vdW-DF2": 1.72, "RPBE": 2.81, "ωB97M-V on a cluster": 1.82}, {"member": "α-cristobalite SiO₂(101) with 4.9 single silanols per nm²; site 1; (*O)SiF₃; bond to *O (a back bond)", "r²SCAN+rVV10": 1.77, "HSE06-D3(BJ)": 2.31, "rev-vdW-DF2": 1.98, "RPBE": 3.71, "ωB97M-V on a cluster": 2.15}, {"member": "β-Si₃N₄(0001) with 6.0 F and 6.0 NH per nm²; site 1; (*N)SiF₃; bond to *N (a back bond)", "note": "Its own record lists a doubt.", "r²SCAN+rVV10": 2.12, "CCSD(T) on a cluster": 2.58, "HSE06-D3(BJ)": 2.54, "rev-vdW-DF2": 2.05, "RPBE": 2.93, "ωB97M-V on a cluster": 2.49}, {"member": "β-Si₃N₄(0001) with 6.0 NH₂ and 6.0 NH per nm²; site 1; (*N)SiF₃; bond to *N (a back bond)", "note": "Its own record lists a doubt. Its path starts after some of the surface's atoms have changed their bonds, whose barrier wasn't calculated. It counts from a form of the surface 0.11 eV below the prepared one.", "r²SCAN+rVV10": 1.89, "HSE06-D3(BJ)": 2.3, "rev-vdW-DF2": 1.92, "RPBE": 2.74, "ωB97M-V on a cluster": 2.24}], "agreement": {"margin": 0.03, "all methods but CCSD(T) on a cluster and RPBE and ωB97M-V on a cluster": {"on_each_member's_sign": {"agree": 7, "disagree": 0}, "on_each_pair's_order": {"agree": 17, "disagree": 2, "too_close_to_tell": 2}}, "all methods": {"on_each_member's_sign": {"agree": 7, "disagree": 0}, "on_each_pair's_order": {"agree": 14, "disagree": 7}}, "HSE06-D3(BJ) against r²SCAN+rVV10": {"on_each_member's_sign": {"agree": 7, "disagree": 0}, "on_each_pair's_order": {"agree": 17, "disagree": 0, "too_close_to_tell": 4}, "mean_difference": 0.401, "mean_absolute_difference_as_percent_of_the_mean_size": 23.6, "mean_absolute_difference_in_changes_between_members_as_percent_of_their_mean_size": 34.3}, "rev-vdW-DF2 against r²SCAN+rVV10": {"on_each_member's_sign": {"agree": 7, "disagree": 0}, "on_each_pair's_order": {"agree": 17, "disagree": 1, "too_close_to_tell": 3}, "mean_difference": 0.0714, "mean_absolute_difference_as_percent_of_the_mean_size": 5.4, "mean_absolute_difference_in_changes_between_members_as_percent_of_their_mean_size": 36.2}, "RPBE against r²SCAN+rVV10": {"on_each_member's_sign": {"agree": 7, "disagree": 0}, "on_each_pair's_order": {"agree": 14, "disagree": 5, "too_close_to_tell": 2}, "mean_difference": 1.16, "mean_absolute_difference_as_percent_of_the_mean_size": 68.2, "mean_absolute_difference_in_changes_between_members_as_percent_of_their_mean_size": 144.3}, "ωB97M-V on a cluster against r²SCAN+rVV10": {"on_each_member's_sign": {"agree": 6, "disagree": 0}, "on_each_pair's_order": {"agree": 13, "disagree": 0, "too_close_to_tell": 2}, "mean_difference": 0.338, "mean_absolute_difference_as_percent_of_the_mean_size": 19.6, "mean_absolute_difference_in_changes_between_members_as_percent_of_their_mean_size": 24.6}, "CCSD(T) on a cluster against r²SCAN+rVV10": {"on_each_member's_sign": {"agree": 4, "disagree": 0}, "on_each_pair's_order": {"agree": 6, "disagree": 0}, "mean_difference": 0.45, "mean_absolute_difference_as_percent_of_the_mean_size": 26.9, "mean_absolute_difference_in_changes_between_members_as_percent_of_their_mean_size": 23.4}}}, {"quantity": "the adsorption energy, in eV", "methods_and_checks": [{"for": ["amorphous SiO₂ with 4.1 F per nm²; site 1; (*O)SiF₃; bond to *O (a back bond)", "amorphous SiO₂ with 4.1 OH per nm²; site 1; (*O)SiF₃; bond to *O (a back bond)", "α-cristobalite SiO₂(101) with 4.9 F per nm²; site 1; (*O)SiF₃; bond to *O (a back bond)", "α-cristobalite SiO₂(101) with 4.9 single silanols per nm²; site 1; (*O)SiF₃; bond to *O (a back bond)", "β-Si₃N₄(0001) with 6.0 F and 6.0 NH per nm²; site 1; (*N)SiF₃; bond to *N (a back bond)", "β-Si₃N₄(0001) with 6.0 NH₂ and 6.0 NH per nm²; site 1; (*N)SiF₃; bond to *N (a back bond)"], "about": "Plane-wave PAW DFT on slabs in VASP 6.6.1, with no zero-point terms. A learned potential proposed the structures, r²SCAN+rVV10 converged them, and any other method is a single point on those. Where 17 saddles from the same search were set against experiments, mostly for small molecules on silicon and metals, r²SCAN+rVV10's energy from the gas was off by 0.38 eV on average (70% of their mean size), and too low in 16. Against seven measured activation energies of eliminations from silanes, halodisilanes and germanes in the gas, r²SCAN+rVV10 with zero-point terms was off by 0.18 eV on average (8%), and missed our mark on the changes between like reactions (0.28 eV off, or about 100% of their mean size). On those molecules ωB97M-V (7%) and CCSD(T) (5%) met our marks. The highest step of one atom's removal didn't predict the measured activation energies of eight whole etches of Si and SiO₂, and missed our mark. Three of those, all by halogens or their atoms, had a stage for which no path to a stable product was found, and the other five were off by 0.8 eV on average (about 80%). These checks, and any counts of repeated searches, are from calculations in our DFT code, another code. The quickest 26 of 28 steps that were searched afresh in both codes had the same sort of outcome, though in one a search found only a part of the path. Their r²SCAN+rVV10 barriers and other energies differed by a mean 0.018 eV (under 2%), and by at most 0.05 eV but for two reaction energies (0.13 and 0.28 eV), whose searches probably found different products. The other 2 weren't compared. RPBE has no dispersion term, so can put a state that dispersion binds, as it does a large adsorbed molecule, far too high. The methods' agreement is therefore also counted without it. A value “on a cluster” is a hybrid's on the slab, corrected to the named method on a cluster that is cut from it, and so isn't independent of that hybrid's."}, {"for": ["amorphous Si₃N₄ with 4.3 F and 4.3 NH per nm²; site 1; (*N)SiF₃; bond to *N (a back bond)"], "about": "Plane-wave PAW DFT on slabs in VASP 6.6.1, with no zero-point terms. A learned potential proposed the structures, r²SCAN+rVV10 converged them, and any other method is a single point on those. Where 17 saddles from the same search were set against experiments, mostly for small molecules on silicon and metals, r²SCAN+rVV10's energy from the gas was off by 0.38 eV on average (70% of their mean size), and too low in 16. Against seven measured activation energies of eliminations from silanes, halodisilanes and germanes in the gas, r²SCAN+rVV10 with zero-point terms was off by 0.18 eV on average (8%), and missed our mark on the changes between like reactions (0.28 eV off, or about 100% of their mean size). On those molecules ωB97M-V (7%) and CCSD(T) (5%) met our marks. The highest step of one atom's removal didn't predict the measured activation energies of eight whole etches of Si and SiO₂, and missed our mark. Three of those, all by halogens or their atoms, had a stage for which no path to a stable product was found, and the other five were off by 0.8 eV on average (about 80%). These checks, and any counts of repeated searches, are from calculations in our DFT code, another code. The quickest 26 of 28 steps that were searched afresh in both codes had the same sort of outcome, though in one a search found only a part of the path. Their r²SCAN+rVV10 barriers and other energies differed by a mean 0.018 eV (under 2%), and by at most 0.05 eV but for two reaction energies (0.13 and 0.28 eV), whose searches probably found different products. The other 2 weren't compared. RPBE has no dispersion term, so can put a state that dispersion binds, as it does a large adsorbed molecule, far too high. The methods' agreement is therefore also counted without it."}], "members": [{"member": "amorphous SiO₂ with 4.1 F per nm²; site 1; (*O)SiF₃; bond to *O (a back bond)", "note": "Its own record lists a doubt.", "r²SCAN+rVV10": -0.36, "CCSD(T) on a cluster": -0.32, "HSE06-D3(BJ)": -0.31, "rev-vdW-DF2": -0.31, "RPBE": -0.06, "ωB97M-V on a cluster": -0.32}, {"member": "amorphous SiO₂ with 4.1 OH per nm²; site 1; (*O)SiF₃; bond to *O (a back bond)", "note": "Its own record lists a doubt.", "r²SCAN+rVV10": -0.49, "CCSD(T) on a cluster": -0.4, "HSE06-D3(BJ)": -0.4, "rev-vdW-DF2": -0.4, "RPBE": 0.05, "ωB97M-V on a cluster": -0.41}, {"member": "amorphous Si₃N₄ with 4.3 F and 4.3 NH per nm²; site 1; (*N)SiF₃; bond to *N (a back bond)", "note": "Its own record lists a doubt.", "r²SCAN+rVV10": -0.47, "HSE06-D3(BJ)": -0.41, "rev-vdW-DF2": -0.42, "RPBE": 0.0}, {"member": "α-cristobalite SiO₂(101) with 4.9 F per nm²; site 1; (*O)SiF₃; bond to *O (a back bond)", "r²SCAN+rVV10": -0.43, "CCSD(T) on a cluster": -0.37, "HSE06-D3(BJ)": -0.37, "rev-vdW-DF2": -0.36, "RPBE": 0.01, "ωB97M-V on a cluster": -0.37}, {"member": "α-cristobalite SiO₂(101) with 4.9 single silanols per nm²; site 1; (*O)SiF₃; bond to *O (a back bond)", "r²SCAN+rVV10": -0.4, "HSE06-D3(BJ)": -0.32, "rev-vdW-DF2": -0.31, "RPBE": 0.09, "ωB97M-V on a cluster": -0.31}, {"member": "β-Si₃N₄(0001) with 6.0 F and 6.0 NH per nm²; site 1; (*N)SiF₃; bond to *N (a back bond)", "note": "Its own record lists a doubt.", "r²SCAN+rVV10": -0.42, "CCSD(T) on a cluster": -0.34, "HSE06-D3(BJ)": -0.33, "rev-vdW-DF2": -0.33, "RPBE": 0.14, "ωB97M-V on a cluster": -0.34}, {"member": "β-Si₃N₄(0001) with 6.0 NH₂ and 6.0 NH per nm²; site 1; (*N)SiF₃; bond to *N (a back bond)", "note": "Its own record lists a doubt. Its path starts after some of the surface's atoms have changed their bonds, whose barrier wasn't calculated. It counts from a form of the surface 0.11 eV below the prepared one.", "r²SCAN+rVV10": -0.46, "HSE06-D3(BJ)": -0.36, "rev-vdW-DF2": -0.35, "RPBE": 0.08, "ωB97M-V on a cluster": -0.4}], "agreement": {"margin": 0.03, "all methods but CCSD(T) on a cluster and RPBE and ωB97M-V on a cluster": {"on_each_member's_sign": {"agree": 7, "disagree": 0}, "on_each_pair's_order": {"agree": 10, "disagree": 0, "too_close_to_tell": 11}}, "all methods": {"on_each_member's_sign": {"agree": 1, "disagree": 4, "too_close_to_tell": 2}, "on_each_pair's_order": {"agree": 4, "disagree": 7, "too_close_to_tell": 10}}, "HSE06-D3(BJ) against r²SCAN+rVV10": {"on_each_member's_sign": {"agree": 7, "disagree": 0}, "on_each_pair's_order": {"agree": 10, "disagree": 0, "too_close_to_tell": 11}, "mean_difference": 0.0757, "mean_absolute_difference_as_percent_of_the_mean_size": 17.5, "mean_absolute_difference_in_changes_between_members_as_percent_of_their_mean_size": 42.1}, "rev-vdW-DF2 against r²SCAN+rVV10": {"on_each_member's_sign": {"agree": 7, "disagree": 0}, "on_each_pair's_order": {"agree": 11, "disagree": 0, "too_close_to_tell": 10}, "mean_difference": 0.0786, "mean_absolute_difference_as_percent_of_the_mean_size": 18.2, "mean_absolute_difference_in_changes_between_members_as_percent_of_their_mean_size": 49.1}, "RPBE against r²SCAN+rVV10": {"on_each_member's_sign": {"agree": 1, "disagree": 4, "too_close_to_tell": 2}, "on_each_pair's_order": {"agree": 5, "disagree": 7, "too_close_to_tell": 9}, "mean_difference": 0.477, "mean_absolute_difference_as_percent_of_the_mean_size": 110.2, "mean_absolute_difference_in_changes_between_members_as_percent_of_their_mean_size": 184.2}, "ωB97M-V on a cluster against r²SCAN+rVV10": {"on_each_member's_sign": {"agree": 6, "disagree": 0}, "on_each_pair's_order": {"agree": 8, "disagree": 0, "too_close_to_tell": 7}, "mean_difference": 0.0683, "mean_absolute_difference_as_percent_of_the_mean_size": 16.0, "mean_absolute_difference_in_changes_between_members_as_percent_of_their_mean_size": 39.3}, "CCSD(T) on a cluster against r²SCAN+rVV10": {"on_each_member's_sign": {"agree": 4, "disagree": 0}, "on_each_pair's_order": {"agree": 3, "disagree": 0, "too_close_to_tell": 3}, "mean_difference": 0.0675, "mean_absolute_difference_as_percent_of_the_mean_size": 15.9, "mean_absolute_difference_in_changes_between_members_as_percent_of_their_mean_size": 42.5}}}, {"quantity": "the reaction energy, in eV", "methods_and_checks": [{"for": ["amorphous SiO₂ with 4.1 F per nm²; site 1; (*O)SiF₃; bond to *O (a back bond)", "amorphous SiO₂ with 4.1 OH per nm²; site 1; (*O)SiF₃; bond to *O (a back bond)", "α-cristobalite SiO₂(101) with 4.9 F per nm²; site 1; (*O)SiF₃; bond to *O (a back bond)", "α-cristobalite SiO₂(101) with 4.9 single silanols per nm²; site 1; (*O)SiF₃; bond to *O (a back bond)", "β-Si₃N₄(0001) with 6.0 F and 6.0 NH per nm²; site 1; (*N)SiF₃; bond to *N (a back bond)", "β-Si₃N₄(0001) with 6.0 NH₂ and 6.0 NH per nm²; site 1; (*N)SiF₃; bond to *N (a back bond)"], "about": "Plane-wave PAW DFT on slabs in VASP 6.6.1, with no zero-point terms. A learned potential proposed the structures, r²SCAN+rVV10 converged them, and any other method is a single point on those. Where 17 saddles from the same search were set against experiments, mostly for small molecules on silicon and metals, r²SCAN+rVV10's energy from the gas was off by 0.38 eV on average (70% of their mean size), and too low in 16. Against seven measured activation energies of eliminations from silanes, halodisilanes and germanes in the gas, r²SCAN+rVV10 with zero-point terms was off by 0.18 eV on average (8%), and missed our mark on the changes between like reactions (0.28 eV off, or about 100% of their mean size). On those molecules ωB97M-V (7%) and CCSD(T) (5%) met our marks. The highest step of one atom's removal didn't predict the measured activation energies of eight whole etches of Si and SiO₂, and missed our mark. Three of those, all by halogens or their atoms, had a stage for which no path to a stable product was found, and the other five were off by 0.8 eV on average (about 80%). These checks, and any counts of repeated searches, are from calculations in our DFT code, another code. The quickest 26 of 28 steps that were searched afresh in both codes had the same sort of outcome, though in one a search found only a part of the path. Their r²SCAN+rVV10 barriers and other energies differed by a mean 0.018 eV (under 2%), and by at most 0.05 eV but for two reaction energies (0.13 and 0.28 eV), whose searches probably found different products. The other 2 weren't compared. RPBE has no dispersion term, so can put a state that dispersion binds, as it does a large adsorbed molecule, far too high. The methods' agreement is therefore also counted without it. A value “on a cluster” is a hybrid's on the slab, corrected to the named method on a cluster that is cut from it, and so isn't independent of that hybrid's."}, {"for": ["amorphous Si₃N₄ with 4.3 F and 4.3 NH per nm²; site 1; (*N)SiF₃; bond to *N (a back bond)"], "about": "Plane-wave PAW DFT on slabs in VASP 6.6.1, with no zero-point terms. A learned potential proposed the structures, r²SCAN+rVV10 converged them, and any other method is a single point on those. Where 17 saddles from the same search were set against experiments, mostly for small molecules on silicon and metals, r²SCAN+rVV10's energy from the gas was off by 0.38 eV on average (70% of their mean size), and too low in 16. Against seven measured activation energies of eliminations from silanes, halodisilanes and germanes in the gas, r²SCAN+rVV10 with zero-point terms was off by 0.18 eV on average (8%), and missed our mark on the changes between like reactions (0.28 eV off, or about 100% of their mean size). On those molecules ωB97M-V (7%) and CCSD(T) (5%) met our marks. The highest step of one atom's removal didn't predict the measured activation energies of eight whole etches of Si and SiO₂, and missed our mark. Three of those, all by halogens or their atoms, had a stage for which no path to a stable product was found, and the other five were off by 0.8 eV on average (about 80%). These checks, and any counts of repeated searches, are from calculations in our DFT code, another code. The quickest 26 of 28 steps that were searched afresh in both codes had the same sort of outcome, though in one a search found only a part of the path. Their r²SCAN+rVV10 barriers and other energies differed by a mean 0.018 eV (under 2%), and by at most 0.05 eV but for two reaction energies (0.13 and 0.28 eV), whose searches probably found different products. The other 2 weren't compared. RPBE has no dispersion term, so can put a state that dispersion binds, as it does a large adsorbed molecule, far too high. The methods' agreement is therefore also counted without it."}], "members": [{"member": "amorphous SiO₂ with 4.1 F per nm²; site 1; (*O)SiF₃; bond to *O (a back bond)", "note": "Its own record lists a doubt. It's to the lowest product found. The path's own is +0.11 eV in r²SCAN+rVV10.", "r²SCAN+rVV10": -0.4, "HSE06-D3(BJ)": -0.3, "rev-vdW-DF2": -0.41, "RPBE": -0.47}, {"member": "amorphous SiO₂ with 4.1 OH per nm²; site 1; (*O)SiF₃; bond to *O (a back bond)", "note": "Its own record lists a doubt. It's to the lowest product found. The path's own is -0.17 eV in r²SCAN+rVV10.", "r²SCAN+rVV10": -0.48, "HSE06-D3(BJ)": -0.43, "rev-vdW-DF2": -0.5, "RPBE": -0.53}, {"member": "amorphous Si₃N₄ with 4.3 F and 4.3 NH per nm²; site 1; (*N)SiF₃; bond to *N (a back bond)", "note": "Its own record lists a doubt. It's to the lowest product found. The path's own is -0.93 eV in r²SCAN+rVV10.", "r²SCAN+rVV10": -1.0, "HSE06-D3(BJ)": -0.87, "rev-vdW-DF2": -1.0, "RPBE": -1.08}, {"member": "α-cristobalite SiO₂(101) with 4.9 F per nm²; site 1; (*O)SiF₃; bond to *O (a back bond)", "note": "It's to the lowest product found. The path's own is -0.08 eV in r²SCAN+rVV10.", "r²SCAN+rVV10": -0.26, "HSE06-D3(BJ)": -0.16, "rev-vdW-DF2": -0.28, "RPBE": -0.28}, {"member": "α-cristobalite SiO₂(101) with 4.9 single silanols per nm²; site 1; (*O)SiF₃; bond to *O (a back bond)", "note": "It's to the lowest product found. The path's own is -0.31 eV in r²SCAN+rVV10.", "r²SCAN+rVV10": -0.4, "HSE06-D3(BJ)": -0.32, "rev-vdW-DF2": -0.4, "RPBE": -0.52}, {"member": "β-Si₃N₄(0001) with 6.0 F and 6.0 NH per nm²; site 1; (*N)SiF₃; bond to *N (a back bond)", "note": "Its own record lists a doubt. It's to the lowest product found. The path's own is -0.87 eV in r²SCAN+rVV10.", "r²SCAN+rVV10": -1.07, "HSE06-D3(BJ)": -0.97, "rev-vdW-DF2": -1.09, "RPBE": -1.19}, {"member": "β-Si₃N₄(0001) with 6.0 NH₂ and 6.0 NH per nm²; site 1; (*N)SiF₃; bond to *N (a back bond)", "note": "Its own record lists a doubt. Its path starts after some of the surface's atoms have changed their bonds, whose barrier wasn't calculated. It counts from a form of the surface 0.11 eV below the prepared one. It's to the lowest product found. The path's own is -1.09 eV in r²SCAN+rVV10.", "r²SCAN+rVV10": -1.16, "HSE06-D3(BJ)": -0.94, "rev-vdW-DF2": -1.11, "RPBE": -1.42}], "agreement": {"margin": 0.03, "all methods but RPBE": {"on_each_member's_sign": {"agree": 7, "disagree": 0}, "on_each_pair's_order": {"agree": 19, "disagree": 0, "too_close_to_tell": 2}}, "all methods": {"on_each_member's_sign": {"agree": 7, "disagree": 0}, "on_each_pair's_order": {"agree": 18, "disagree": 0, "too_close_to_tell": 3}}, "HSE06-D3(BJ) against r²SCAN+rVV10": {"on_each_member's_sign": {"agree": 7, "disagree": 0}, "on_each_pair's_order": {"agree": 19, "disagree": 0, "too_close_to_tell": 2}, "mean_difference": 0.111, "mean_absolute_difference_as_percent_of_the_mean_size": 16.4, "mean_absolute_difference_in_changes_between_members_as_percent_of_their_mean_size": 13.1}, "rev-vdW-DF2 against r²SCAN+rVV10": {"on_each_member's_sign": {"agree": 7, "disagree": 0}, "on_each_pair's_order": {"agree": 19, "disagree": 0, "too_close_to_tell": 2}, "mean_difference": -0.00286, "mean_absolute_difference_as_percent_of_the_mean_size": 2.5, "mean_absolute_difference_in_changes_between_members_as_percent_of_their_mean_size": 5.8}, "RPBE against r²SCAN+rVV10": {"on_each_member's_sign": {"agree": 7, "disagree": 0}, "on_each_pair's_order": {"agree": 19, "disagree": 0, "too_close_to_tell": 2}, "mean_difference": -0.103, "mean_absolute_difference_as_percent_of_the_mean_size": 15.1, "mean_absolute_difference_in_changes_between_members_as_percent_of_their_mean_size": 19.6}}}]}